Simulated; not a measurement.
{"formula": "ZrMn4Al", "space_group": "F-43m", "property": "optical response and colour of a metal", "method": {"name": "r²SCAN", "program": "dft", "known_error": "In our tests on 21 metals, its reflectance near 633 nm missed the measured one by 4 percentage points in the median, but by 19 to 28 in copper, TiN and AuAl₂, and in an earlier test by 38 in VN."}, "notes": ["The spectrum is that of independent particles, without local fields or spin–orbit coupling. The free electrons' damping isn't calculated, but taken as 0.1 eV. The transitions between bands are smeared by 0.1 eV, and their lifetimes, which would smooth peaks and dips, are left out.", "A reflectance is a flat surface's at normal incidence, and the colour is that of its mirror reflection in daylight. They and ε are means over polarisations. The film is free-standing and has that mean ε, and the sunlight is AM1.5G. The sphere is far smaller than the wavelength, and a value for a range is a mean over photon energy.", "These are the figures of the magnetic order that is given, and can change much with that order. The plasma energy and colour can be far off if the moments are false. Its magnetic order, with its orbitals, has less symmetry than the structure, and so adds to any difference between polarisations. Domains, or warmth, would average that part out.", "The lowest plasmon is taken as the first energy at which ε₁ rises through zero with an ε₂ under 2, or under 5 if that zero is sharp. The strongest peak of energy loss can lie far higher. Over 8 eV ε₁ often grazes zero, so the plasmon can be many eV wide, and another zero could have counted. Its energy hasn't been tested against measurement.", "The remaining notes are on the crystal's structure and ground state.", "r²SCAN can give a metal moments that are too large, or that the real one lacks, and can choose the wrong order."], "caution": "The crystal's structure or ground state is in some doubt; see the notes after the results.", "values": {"unscreened_plasma_energy_of_free_electrons_eV": 2.07, "polarisation_of_plasmon_and_onset": "in the direction in which the crystal conducts best", "lowest_plasmon_eV": 16.95, "interband_onset_eV": null, "reflectance_percent": {"450 nm": 54, "550 nm": 61, "633 nm": 64, "650 nm": 64}, "permittivity_at_633_nm": {"ε1": -6.8, "ε2": 29}, "interband_ε2": {"0.5 eV": 77, "0.75 eV": 58, "1 eV": 47, "1.25 eV": 41, "1.5 eV": 40, "2 eV": 27, "3 eV": 15, "5 eV": 8.5}, "plasmonic_quality_−ε1/ε2_at_633_nm": 0.23, "colour_CIELAB": {"L*": 82, "a*": 1, "b*": 6, "C*": 6}, "sunlight_absorbed_by_an_opaque_piece_percent": 38, "daylight_through_a_10_nm_film_percent": 19, "width_of_hyperbolic_range_eV": null, "absorption_of_a_small_sphere_in_water_um2_per_um3": {"400 to 700 nm": 14, "700 to 1350 nm": 3.5}, "mean_interband_ε2_from_800_to_2500_nm": 50}, "structure": {"cell": {"a": 7.09}, "sites": [["Zr", "4a", 0, 0, 0], ["Mn", "16e", 0.6235, 0.6235, 0.6235], ["Al", "4c", 0.25, 0.25, 0.25]], "relaxed_in": "r²SCAN", "starting_structure": "a calculated one from the Alexandria database"}, "ground_state": {"method": "r²SCAN", "program": "dft", "energy_above_hull_meV_per_atom": 82, "magnetic_order": "antiferromagnetic"}, "notes_on_the_results": {"notes": ["The free electrons' plasma energy is 2.07 eV (2.3 at 20° from a, 2.3 at 20° from b and 1.5 along c). The plasmon is given for light polarised in the direction in which the crystal conducts best. That polarisation's ε₁ first rises through zero at 0.20 eV, but with an ε₂ of 206 that is too damped to count as a plasmon. The lowest zero that is sharp, or has little loss, is the plasmon at 16.95 eV.", "For light polarised in the direction in which the crystal conducts best, the ε₂ of the transitions between bands is already over 1 at 0.3 eV, the lowest energy that is looked at, so no onset is given. A clear window, in which it stays under 1 just above the plasmon, is looked for only where the plasmon lies under 5 eV.", "The absorption of a small sphere of it in water has no strong, clear peak between 0.5 and 5 eV, but rises to 63 μm² per μm³ by 5 eV. The sphere's plasmon needs ε₁ near −3.5 and a small ε₂.", "From 1.41 eV to 1.68 eV, ε₁ is negative for one polarisation and positive for another, and that is the widest of several such stretches. But to count as hyperbolic it has to be larger in size than ε₂ in both, and no such range is 0.05 eV wide. Within that stretch it comes nearest at 1.52 eV, where ε is −3.3 + 37i along a and 8.0 + 43i along c.", "The order of its spins splits polarisations that the structure makes alike, so its contrast between polarisations and any hyperbolic range may owe something to that order, and aren't given as values.", "The remaining notes are on the crystal's structure and ground state.", "In its magnetic order, a distortion strains the crystal by up to 1.3% and shifts atoms by up to 0.04 Å, which is averaged out in the structure that is given."]}, "run_times": {"this_property": ["r²SCAN single point with independent-particle optics (12 atoms, 490 k-points, 245-point k-mesh for the optics, 182 bands, k·p interpolation between the k-points, spin-polarised): 70 s on 16 vCPUs (AMD EPYC)."]}}